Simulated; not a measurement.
{"formula": "C11H11NO5Zn", "space_group": "P-1", "property": "band gap under pressure", "method": {"name": "r²SCAN+rVV10, from cells of slightly less and more volume with the shape and atoms relaxed, at 0 K", "program": "dft", "known_error": "In our tests of r²SCAN on nine mostly stiff crystals without moments, the gap's dE/d ln V was on average 1.0 eV from the measured one and its dE/dP 7 meV per GPa, though a soft crystal's error per GPa can be many times that."}, "notes": ["The remaining notes are on the crystal's structure and ground state.", "The gap in r²SCAN+rVV10 is typically 20 to 30% too narrow, by our tests."], "caution": "Some of these results are doubtful; see the notes after them.", "values": {"gap_slope_with_pressure_meV_per_GPa": null, "gap_slope_with_log_volume_eV": null, "least_direct_gap_slope_with_log_volume_eV": null, "hydrostatic_bulk_modulus_GPa": null}, "structure": {"cell": {"a": 8.031, "b": 8.728, "c": 8.646, "alpha": 102.59, "beta": 99.77, "gamma": 98.69}, "sites": [["N", "2i", 0.1631, 0.4678, 0.1438], ["H", "2i", -0.009, 0.702, 0.7775], ["H", "2i", 0.0195, 0.5491, 0.3056], ["H", "2i", 0.0371, 0.2344, 0.0192], ["H", "2i", 0.2068, 0.2479, 0.1841], ["H", "2i", 0.2106, 0.9639, 0.067], ["H", "2i", 0.2364, 0.5493, 0.5988], ["H", "2i", 0.2458, 0.4207, 0.9248], ["H", "2i", 0.3171, 0.6219, 0.0484], ["H", "2i", 0.4105, 0.4628, 0.1019], ["H", "2i", 0.4692, -0.017, 0.2759], ["H", "2i", 0.4518, 0.7761, 0.5852], ["Zn", "2i", 0.0765, 0.8977, 0.3902], ["C", "2i", 0.0995, 0.3022, 0.1421], ["C", "2i", 0.1142, 0.5865, 0.237], ["C", "2i", 0.2006, 0.9731, 0.752], ["C", "2i", 0.2439, 0.2323, 0.5063], ["C", "2i", 0.2919, 0.4958, 0.0484], ["C", "2i", 0.3371, 0.9798, 0.0379], ["C", "2i", 0.3523, 0.5278, 0.5564], ["C", "2i", 0.3544, 0.9874, 0.8818], ["C", "2i", 0.3776, 0.3714, 0.5066], ["C", "2i", 0.4825, -0.0086, 0.1554], ["C", "2i", 0.4737, 0.6556, 0.5494], ["O", "2i", 0.0811, 0.0433, 0.7889], ["O", "2i", 0.1326, 0.259, 0.591], ["O", "2i", 0.1673, 0.7316, 0.2476], ["O", "2i", 0.2023, 0.8914, 0.6126], ["O", "2i", 0.2506, 0.0984, 0.4189]], "relaxed_in": "r²SCAN+rVV10", "starting_structure": "a measured one from the Crystallography Open Database"}, "ground_state": {"method": "r²SCAN+rVV10", "program": "dft", "energy_above_hull_meV_per_atom": 162, "band_gap_eV": 3.39, "magnetic_order": "none"}, "notes_on_the_results": {"notes": ["Under pressure the structure rearranges, with atoms moving by up to 0.16 Å, so the numbers that follow may be far off, and don't count as results. With 2% less and more volume (steps of 0.02 in ln V), and the shape and atoms relaxed, the pressure changes by +0.25 and −0.24 GPa, which is a bulk modulus of 12.3 GPa. Each 1% of volume changes a by 0.37%, b by 0.46% and c by 0.57%, and the angles too. The r²SCAN+rVV10 gap changes by −34 meV when squeezed and by +22 meV when stretched. Those make no single slope. The squeezed side alone gives a dE/d ln V of 1.71 eV and the stretched side 1.09, and neither counts as a result. The least direct gap changes by −36 meV when squeezed and by +27 meV when stretched. Those make no single slope. The squeezed side alone gives a dE/d ln V of 1.82 eV and the stretched side 1.37, and neither counts as a result.", "The remaining notes are on the crystal's structure and ground state.", "Its volume ends 5% smaller than in the measured structure from which it began. The calculation leaves out thermal and zero-point expansion."]}, "run_times": {"this_property": ["r²SCAN+rVV10 relaxation in a fixed cell, 11 runs (58 atoms, 96 k-points): from 34 s (1 step) to 2.8 min (10 steps) on 16 vCPUs (AMD EPYC), summing to 22 min.", "r²SCAN+rVV10 single point with band energies, 3 runs (58 atoms, 18 k-points): from 18 s (bands at 56 k-points) to 23 s (bands at 63 k-points) on 16 vCPUs (AMD EPYC), summing to 60 s.", "Together these used 6.2 vCPU-hours."]}}